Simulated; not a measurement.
{"formula": "SmBS3", "space_group": "Pna2_1", "property": "band gap under pressure", "method": {"name": "r²SCAN, from cells of slightly less and more volume with the shape and atoms relaxed, at 0 K", "program": "our DFT code", "known_error": "In our tests of r²SCAN on nine mostly stiff crystals without moments, the gap's dE/d ln V was on average 1.0 eV from the measured one and its dE/dP 7 meV per GPa, though a soft crystal's error per GPa can be many times that; none of those tests used our PAW files with 4f in the core."}, "notes": ["With 4f held in the core, the band edges are those of the other electrons, and the real crystal may have a 4f level between them.", "The remaining notes are on the crystal's structure and ground state.", "Sm is calculated as trivalent, with its 4f electrons held in the core, so their moment and levels are left out. Its PAW file is pslibrary's, regenerated with an added f projector that was set by agreement with VASP.", "Sm's empty 4f level may really lie below the conduction band, and narrow the gap.", "The gap in r²SCAN is usually too narrow, unless a real 4f level lies inside it."], "caution": "Some of these results are doubtful; see the notes after them.", "structure": {"cell": {"a": 7.389, "b": 6.078, "c": 8.854}, "sites": [["Sm", "4a", 0.1177, 0.0619, 0], ["B", "4a", 0.1435, 0.5998, 0.1697], ["S", "4a", 0.0043, 0.3867, 0.5082], ["S", "4a", 0.1741, 0.8318, 0.2976], ["S", "4a", 0.2061, 0.8655, 0.6988]], "relaxed_in": "r²SCAN", "starting_structure": "a measured one from the Crystallography Open Database"}, "values": {"gap_slope_with_pressure_meV_per_GPa": -0.9, "gap_slope_with_log_volume_eV": 0.05, "least_direct_gap_slope_with_log_volume_eV": 1.03, "hydrostatic_bulk_modulus_GPa": 59.3}, "ground_state": {"method": "r²SCAN", "program": "our DFT code", "energy_above_hull_meV_per_atom": 0, "band_gap_eV": 2.7, "magnetic_order_without_4f_moments": "none"}, "notes_on_the_results": {"notes": ["With 2% less and more volume (steps of 0.02 in ln V), and the shape and atoms relaxed, the pressure changes by +1.25 and −1.12 GPa, which is a bulk modulus of 59.3 GPa. Each 1% of volume changes a by 0.20%, b by 0.55% and c by 0.25%.", "The r²SCAN gap changes by −2 meV when squeezed and by 0 meV when stretched, so dE/d ln V is 0.05 eV and dE/dP is −0.9 meV per GPa. The two sides differ, so that slope is rough.", "The least direct gap changes by −22 meV when squeezed and by +19 meV when stretched, so its dE/d ln V is 1.03 eV and its dE/dP is −17.3 meV per GPa.", "A slope of under 1 eV in the volume is within the method's error, so even its sign is unsure."]}, "run_times": {"this_property": ["Our DFT code, r²SCAN relaxation in a fixed cell, 8 runs (20 atoms, 96 k-points): from 20 s (3 steps) to 36 s (5 steps) on 16 vCPUs (AMD EPYC), summing to 3.4 min.", "Our DFT code, r²SCAN single point with band energies, 3 runs (20 atoms, 24 k-points): from 10 s to 12 s (both of those: bands at 29 k-points) on 16 vCPUs (AMD EPYC), summing to 33 s.", "Together these used 64 vCPU-minutes."]}}